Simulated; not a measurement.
{"formula": "CaFe4(PO4)4", "space_group": "P1", "property": "relaxed structure and formation energy", "method": {"name": "r²SCAN+U (U = 2.5 eV on Fe)", "program": "dft", "known_error": "On oxides and halides with a U in our tests, it missed measured formation enthalpies by 0.03 eV per atom and volumes by 1% on average. Its competing phases and elements may have used any of our builds. Put on one zero, their energies agreed within 0.13 meV per atom in nine of ten, but about one magnetic run in fifty ended in another state."}, "notes": ["The hull is built from a list of measured and predicted phases of these elements, in the same method. Most of those were relaxed by a learned potential and then loosely by DFT, which in a few left the potential's cell as it was.", "The energies of the metals with a U, and of O₂, F₂ and Cl₂, each have a shift that is fitted to measured formation enthalpies.", "A label such as Fe1 counts that element's sites, in the structure's order.", "The formation energy is relative to fcc Ca, Fe's fitted energy, black P (measured enthalpies usually start from red P or else from white P, which lies higher) and O₂'s fitted energy.", "In our tests on oxides, the gap in r²SCAN with a U missed measured ones by 0.5 eV on average, and was about as often too wide as too narrow.", "r²SCAN+U can choose the wrong magnetic order, or give one to a crystal that really has none."], "caution": "Some of these results are doubtful; see the notes after them.", "structure": {"cell": {"a": 5.371, "b": 8.454, "c": 8.719, "alpha": 93.58, "beta": 93.69, "gamma": 102.96}, "sites": [["Ca", "1a", -0.0028, -0.0014, -0.0012], ["Fe", "1a", 0.2941, 0.6834, 0.0133], ["Fe", "1a", 0.3868, 0.2424, 0.497], ["Fe", "1a", 0.7109, 0.3216, 0.0139], ["Fe", "1a", 0.7504, 0.7916, 0.5145], ["P", "1a", 0.1968, 0.3246, 0.1717], ["P", "1a", 0.2509, 0.8535, 0.3388], ["P", "1a", 0.7429, 0.6702, 0.8386], ["P", "1a", 0.8866, 0.18, 0.6745], ["O", "1a", 0.031, 0.7497, 0.8577], ["O", "1a", 0.1701, 0.2553, 0.6548], ["O", "1a", 0.1763, 0.8473, 0.1658], ["O", "1a", 0.1625, 0.4778, 0.0969], ["O", "1a", 0.3031, 0.0296, 0.4086], ["O", "1a", 0.3275, 0.3697, 0.336], ["O", "1a", 0.3538, 0.2271, 0.0761], ["O", "1a", 0.4916, 0.7844, 0.3579], ["O", "1a", 0.7208, 0.2765, 0.5876], ["O", "1a", 0.6133, 0.7931, 0.9272], ["O", "1a", 0.6461, 0.6501, 0.6661], ["O", "1a", 0.666, 0.508, 0.9074], ["O", "1a", 0.8235, 1.0008, 0.6101], ["O", "1a", 0.8449, 0.1817, 0.846], ["O", "1a", 0.9245, 0.213, 0.1683], ["O", "1a", 1.0344, 0.7493, 0.4205]], "relaxed_in": "r²SCAN+U (U = 2.5 eV on Fe)", "before_relaxation": {"source": "a calculated one from the Materials Project", "space_group": "P1", "cell": {"a": 5.456, "b": 8.712, "c": 8.956, "alpha": 92.17, "beta": 93.25, "gamma": 102.02}, "sites": [["Ca", "1a", 0, 0, 0], ["Fe", "1a", 0.2918, 0.6863, 0.0176], ["Fe", "1a", 0.3085, 0.2287, 0.4854], ["Fe", "1a", 0.7188, 0.3213, 0.0062], ["Fe", "1a", 0.7248, 0.7979, 0.5244], ["P", "1a", 0.2056, 0.321, 0.1584], ["P", "1a", 0.2109, 0.854, 0.3403], ["P", "1a", 0.7543, 0.6788, 0.8496], ["P", "1a", 0.8264, 0.1709, 0.672], ["O", "1a", 0.0374, 0.7594, 0.8647], ["O", "1a", 0.0597, 0.2741, 0.6083], ["O", "1a", 0.1671, 0.8391, 0.1679], ["O", "1a", 0.1779, 0.4744, 0.0867], ["O", "1a", 0.227, 0.0274, 0.391], ["O", "1a", 0.33, 0.3587, 0.3202], ["O", "1a", 0.3614, 0.2251, 0.065], ["O", "1a", 0.4558, 0.7994, 0.3837], ["O", "1a", 0.591, 0.2278, 0.6144], ["O", "1a", 0.6205, 0.7934, 0.9401], ["O", "1a", 0.6537, 0.6631, 0.6821], ["O", "1a", 0.6923, 0.5173, 0.9144], ["O", "1a", 0.8165, 0.9975, 0.6217], ["O", "1a", 0.8472, 0.1804, 0.8445], ["O", "1a", 0.9356, 0.215, 0.1564], ["O", "1a", 0.9897, 0.7509, 0.4153]]}}, "values": {"formation_energy_eV_per_atom": -2.304, "energy_above_hull_meV_per_atom": 74, "band_gap_eV": 1.21, "gap_is_direct": false, "least_direct_gap_eV": 1.23, "density_g_per_cm3": 2.78, "volume_Å3_per_atom": 15.35, "magnetic_order": "ferrimagnetic", "kind_of_order_is_decided_in_this_method": true, "net_moment_μB_per_formula_unit": 0.0, "dimensions_of_bonding": 3, "is_polar": true, "nearest_neighbours_Å": {"P–O": 1.51, "Fe–O": 1.85, "Ca–O": 2.3}, "neighbours": {"Ca": "6 O at 2.30 to 2.42 Å", "Fe1": "4 O (1 at 1.93, 1 at 1.98 and 2 at 2.09 Å) [FeO₄, with angles of 83 to 137°]", "Fe2 and Fe4": "4 O at 1.85 to 1.88 Å [FeO₄ tetrahedron, angles 105 to 118°]", "Fe3": "5 O (4 at 1.93 to 2.10 and 1 at 2.52 Å) [distorted FeO₅ square pyramid]", "P1, P2, P3 and P4": "4 O at 1.51 to 1.57 Å", "O1, O3, O7, O10, O14 and O15": "1 P at 1.53 to 1.57 Å, 1 Fe at 1.98 to 2.10 Å and 1 Ca at 2.30 to 2.42 Å", "O2, O5, O6, O8, O9, O11, O12, O13 and O16": "1 P at 1.51 to 1.54 Å and 1 Fe at 1.85 to 1.93 Å (P–O–Fe 128 to 176°)", "O4": "1 P at 1.53 Å and 2 Fe at 1.93 and 2.52 Å"}, "shortest_distances_of_other_pairs_Å": {"Ca–Fe": 3.4, "Fe–Fe": 3.86}, "lowest_mixture_of_other_formulas": [{"formula": "Fe7(PO4)6", "space_group": "P-1", "share_of_atoms": 0.699, "formation_energy_eV_per_atom": -2.199, "structure_is_from": "the Materials Project"}, {"formula": "Ca9Fe(PO4)7", "space_group": "R3c", "share_of_atoms": 0.2, "formation_energy_eV_per_atom": -3.115, "structure_is_from": "the Materials Project"}, {"formula": "Fe3(PO4)2", "space_group": "P2_1/c", "share_of_atoms": 0.101, "formation_energy_eV_per_atom": -2.156, "structure_is_from": "the Materials Project"}], "energy_above_that_mixture_meV_per_atom": 74}, "notes_on_the_results": {"notes": ["DFT reaches this structure both by itself and after a learned potential has taken the relaxation's first steps. No distortion of lower symmetry was looked for, except any that an order of spins or orbitals brings, so the crystal may be unstable against one.", "The crystal's relaxation moved far from the starting structure.", "Through its 6 O, Ca shares edges with 2 Fe and 2 P, and corners with 2 Fe and 2 P. Through its 4 O, Fe1 shares an edge with 1 Ca, and corners with 1 Ca, 1 Fe (Fe–O–Fe 119°) and 4 P. Through their 4 O, Fe2 and Fe4 each share corners with 4 P. Through its 5 O, Fe3 shares edges with 1 Ca and 1 P, and corners with 1 Ca, 1 Fe (Fe–O–Fe 119°) and 3 P. Through its 4 O, P1 shares edges with 1 Ca and 1 Fe, and corners with 3 Fe. Through their 4 O, P2 and P4 each share corners with 1 Ca and 4 Fe. Through its 4 O, P3 shares an edge with 1 Ca, and corners with 4 Fe.", "No other structure of this formula was found to lie lower.", "Its opposed Fe moments are equal, as in an antiferromagnet, and it counts as ferrimagnetic only because no symmetry relates their sites.", "Occupations of the d shells' natural orbitals, out of 1 for each spin, with U = 2.5 eV on Fe: Fe1, majority 1.00 × 3, 0.99, 0.98 and minority 0.99, 0.09, 0.07, 0.05, 0.04; Fe2, majority 0.99 × 5 and minority 0.21, 0.18, 0.16, 0.12, 0.11; Fe3, majority 1.00 × 3, 0.99 × 2 and minority 0.98, 0.11, 0.05, 0.04 × 2; Fe4, majority 0.99 × 5 and minority 0.20, 0.19, 0.18, 0.12, 0.11.", "The electrons with a U may settle in several states, and this is the lowest that a search found in this cell.", "The band gap is indirect, from the zone-boundary point k = (0, 0, 0.5) to the zone-boundary point k = (−0.5, 0.5, 0.5). Both edges of the gap belong to the spin of the positive moments. The least direct gap within one spin lies at the zone-boundary point k = (0.5, −0.5, 0). Here k is in the reciprocal axes of the conventional cell."]}, "run_times": {"relaxation_and_ground_state": ["The learned potential PET-OMat, first guess at the structure, which DFT may not use (25 atoms): 18 s on 4 vCPUs (AMD EPYC).", "r²SCAN+U single point, 50 runs (spin-polarised): from 10 s (25 atoms, 16 k-points, light settings) to 2.1 min (50 atoms, 56 k-points) on 16 vCPUs (AMD EPYC), summing to 20 min.", "r²SCAN+U single point (25 atoms, 16 k-points, light settings): 22 s on 4 vCPUs (AMD EPYC).", "r²SCAN+U search for the lowest filling of the orbitals, 3 runs (25 atoms, spin-polarised, light settings): from 70 s (8 k-points) to 11 min (6 k-points) on 4 vCPUs (AMD EPYC), summing to 18 min.", "r²SCAN+U relaxation, 2 runs (25 atoms, spin-polarised): 42 s (16 k-points, 8 steps) and 66 s (24 k-points, 9 steps) on 16 vCPUs (AMD EPYC).", "r²SCAN+U single point with band energies, 2 runs (25 atoms, 112 k-points, spin-polarised): 76 s (bands at 51 k-points) and 2.1 min (bands at 105 k-points) on 16 vCPUs (AMD EPYC).", "Together these used 8.0 vCPU-hours."]}}